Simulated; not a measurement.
{"formula": "Sr(OH)2·H2O", "space_group": "Pmc2_1", "property": "relaxed structure and formation energy", "method": {"name": "r²SCAN+rVV10", "program": "dft", "known_error": "On layered crystals in our tests, it missed measured formation enthalpies by 0.08 eV per atom and volumes by 1.9% on average. Its competing phases and elements may have used any of our builds. Put on one zero, their energies agreed within 0.13 meV per atom in nine of ten, but about one magnetic run in fifty ended in another state."}, "notes": ["The hull is built from a list of measured and predicted phases of these elements, in the same method. Most of those were relaxed by a learned potential and then loosely by DFT, which in a few left the potential's cell as it was.", "The formation energy leaves out zero-point energy, which matters with so much hydrogen.", "A label such as O1 counts that element's sites, in the structure's order.", "The formation energy is relative to fcc Sr (ferromagnetic in r²SCAN+rVV10, unlike the real metal; the moments lower that metal by about 8 meV per Sr atom), O₂ molecules and H₂ molecules.", "The gap in r²SCAN+rVV10 is typically 20 to 30% too narrow, by our tests."], "caution": "Some of these results are doubtful; see the notes after them.", "values": {"formation_energy_eV_per_atom": -1.678, "energy_above_hull_meV_per_atom": 0, "cohesive_energy_eV_per_atom": 4.16, "band_gap_eV": 5.01, "gap_is_direct": false, "least_direct_gap_eV": 5.04, "density_g_per_cm3": 3.16, "volume_Å3_per_atom": 9.17, "magnetic_order": "none", "dimensions_of_bonding": 2, "is_polar": true, "nearest_neighbours_Å": {"O–H": 0.97, "Sr–O": 2.6}, "neighbours": {"Sr": "8 O at 2.60 to 2.67 Å", "O1": "2 H at 1.00 Å (99° apart) and 2 Sr at 2.65 and 2.67 Å (Sr–O–Sr 87°)", "O2": "1 H at 0.97 Å and 4 Sr (2 at 2.60 and 2 at 2.64 Å)", "O3": "1 H at 0.97 Å and 2 Sr at 2.64 Å (Sr–O–Sr 88°)", "H1 and H2": "1 O at 0.97 Å, facing 1 O at 2.35 to 2.40 Å (O–H···O 175 to 177°)", "H3": "1 O at 1.00 Å, facing 1 O at 1.63 Å (O–H···O 171°)"}, "shortest_distances_of_other_pairs_Å": {"Sr–Sr": 3.65}, "lowest_mixture_of_other_formulas": [{"formula": "Sr(OH)2", "space_group": "Pnma", "share_of_atoms": 0.547, "formation_energy_eV_per_atom": -2.013, "structure_is_from": "the Materials Project"}, {"formula": "Sr(OH)2·8H2O", "space_group": "P4/ncc", "share_of_atoms": 0.453, "formation_energy_eV_per_atom": -1.251, "structure_is_from": "the Materials Project"}], "energy_above_that_mixture_meV_per_atom": -10}, "measured": ["Measured: formation enthalpy -302.3 kcal/mol for Sr(OH)2(H2O), or -1.639 eV/atom (298 K).", "Measured: formation enthalpy -302.3 kcal/mol for Sr(OH)2(H2O) (298 K)."], "structure": {"cell": {"a": 3.646, "b": 6.117, "c": 6.578}, "sites": [["Sr", "2a", 0, 0.1317, 0], ["O", "2a", 0, 0.2837, 0.3767], ["O", "2b", 0.5, 0.0632, 0.7162], ["O", "2b", 0.5, 0.4425, 0.011], ["H", "2b", 0.5, 0.2029, 0.648], ["H", "2b", 0.5, 0.4696, 0.1556], ["H", "4c", 0.2091, 0.3766, 0.4245]], "relaxed_in": "r²SCAN+rVV10", "before_relaxation": {"source": "a calculated one from the Materials Project", "space_group": "P2_1", "cell": {"a": 3.695, "b": 6.844, "c": 6.21, "beta": 90.18}, "sites": [["Sr", "2a", 0.0075, 0, 0.122], ["O", "2a", 0.0074, 0.1203, 0.7068], ["O", "2a", 0.4868, 0.4893, 0.5691], ["O", "2a", 0.4987, 0.2837, 0.0638], ["H", "2a", 0.2052, 0.5783, 0.3871], ["H", "2a", 0.2143, 0.0663, 0.6187], ["H", "2a", 0.4489, 0.3493, 0.5533], ["H", "2a", 0.4978, 0.8384, 0.7908]]}}, "notes_on_the_results": {"notes": ["DFT reaches this structure both by itself and after a learned potential has taken the relaxation's first steps. No distortion of lower symmetry was looked for, except any that an order of spins or orbitals brings, so the crystal may be unstable against one.", "The crystal's relaxation began in space group P2_1 with 16 atoms in the primitive cell, and ended within 0.03 Å of the higher symmetry of space group Pmc2_1.", "Through its 8 O, Sr shares faces with 4 Sr, and corners with 4 Sr.", "The strongest bonds, judged by their lengths, form layers, and the shortest contact between those is O–H at 1.63 Å. Between atoms other than H it is O–O at 2.63 Å.", "Learned potentials relaxed some other structures of this formula and put them higher, and DFT didn't calculate them, so one may still be lower. The nearest is in space group P1, and is estimated to lie about 30 meV per atom higher.", "The relaxed crystal is itself among the listed phases, one from the Materials Project, and the Materials Project or the COD lists a sample in that entry's space group, which needn't be the relaxed crystal's.", "No moments survive from a start with parallel spins.", "The band gap is indirect, from the zone-boundary point k = (0, 0.5, 0) to Γ. The least direct gap lies at Γ. Here k is in the reciprocal axes of the conventional cell."]}, "run_times": {"relaxation_and_ground_state": ["The learned potential PET-MAD, first guess at the structure, which DFT may not use (16 atoms): 11 s on 4 vCPUs (AMD EPYC).", "r²SCAN+rVV10 single point, 2 runs (16 atoms, 60 k-points, spin-polarised): 23 to 30 s each on 4 vCPUs (Intel Xeon).", "r²SCAN+rVV10 relaxation, 4 runs (16 atoms): from 8 s (54 k-points, 6 steps) to 14 s (60 k-points, 9 steps) on 16 vCPUs (Intel Xeon), summing to 41 s.", "r²SCAN+rVV10 single point with band energies (16 atoms, 60 k-points, bands at 145 k-points): 10 s on 16 vCPUs (Intel Xeon).", "r²SCAN+rVV10 single point with band energies (16 atoms, 60 k-points, bands at 10 k-points): 10 s on 4 vCPUs (Intel Xeon).", "Together these used 19 vCPU-minutes."]}}